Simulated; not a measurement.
{"formula": "MgCu4In", "space_group": "F-43m", "property": "orbital make-up of the electronic states", "method": {"name": "r²SCAN, with Löwdin's projections of the states", "program": "our DFT code", "known_error": "In our tests on 61 crystals, our DFT code and VASP agreed within 0.05 eV on a centre and 1 point on a share nine times in ten, but another choice of orbitals often changes a share by 10 to 60% of itself, and typically moves a centre by 0.1 eV, or by 0.3 for an early metal's d and 0.7 for a metal's p."}, "notes": ["Our DFT code projects the states on free atoms' orbitals, made orthogonal by Löwdin's method, and our own script averages over energy, so counts and shares are approximate.", "A shell's centre is the mean energy of the middle 80% of its filled states, over all its element's atoms, and its marks are the means around their 10% and 90% points. Its count includes its share of the bonds, so a formally empty shell has one too.", "Energies are from the Fermi level, and states are counted down to −12 eV, or −17 for In 5s and In 5p. A shell may have gaps between its marks, so its centre is a mean and needn't be a level. Weight in a distant band can pull a mark far out, and the centre too.", "Densities of states are of both spins, and are converged to about 5%, except beside narrow peaks and in dips. Those at the Fermi level are averaged over about 0.1 eV, so beside a steep edge they take in its tail.", "The rest of the states lies in shells that aren't named, such as most elements' outer s, or in no orbital, as between the atoms. Most metals' empty p shells aren't projected on, so their neighbours' counts and shares take in part of that weight.", "These states are calculated without spin–orbit coupling, which would split In 5p."], "values": {"filled_shells": {"Cu 3d": {"electrons_per_atom": 9.8, "centre_eV": -3.01, "lower_mark_eV": -4.2, "upper_mark_eV": -1.9}, "In 5s": {"electrons_per_atom": 1.4, "centre_eV": -5.93, "lower_mark_eV": -8.6, "upper_mark_eV": -1.2}, "In 5p": {"electrons_per_atom": 3.1, "centre_eV": -3.26, "lower_mark_eV": -6.4, "upper_mark_eV": -0.3}}, "states_at_the_fermi_level_per_eV_per_atom": 0.43, "mean_states_per_eV_per_atom_in_ranges_from_the_fermi_level": {"−1.5 to 0 eV": 0.42, "−0.3 to 0 eV": 0.5, "0 to 0.3 eV": 0.37, "0 to 1.5 eV": 0.18}, "shares_at_the_fermi_level_percent": {"In 5p": 41, "Cu 3d": 21, "In 5s": 2, "the rest": 36}, "states_at_the_fermi_level_per_eV_per_atom_of_its_element": {"Cu 3d": 0.13, "In 5s": 0.059, "In 5p": 1.04}}, "structure": {"cell": {"a": 6.987}, "sites": [["Mg", "4a", 0, 0, 0], ["Cu", "16e", 0.6253, 0.6253, 0.6253], ["In", "4c", 0.25, 0.25, 0.25]], "relaxed_in": "r²SCAN", "starting_structure": "a calculated one from the Materials Project"}, "ground_state": {"method": "r²SCAN", "program": "our DFT code", "energy_above_hull_meV_per_atom": 0, "magnetic_order": "none"}, "notes_on_the_results": {"notes": ["Within 1.5 eV of the Fermi level the density of states, per eV and atom and averaged over about 0.1 eV, is highest (0.68) at the lower end of that range. Within 1.5 eV of the Fermi level it is lowest (0.100) at +1.15 eV."]}, "run_times": {"this_property": ["Our DFT code, r²SCAN single point with density of states (6 atoms, 9×9×9 k-mesh, 16×16×16 k-mesh for the density of states): 37 s on 4 vCPUs (AMD EPYC)."]}}